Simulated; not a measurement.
{"formula": "AcNbO4", "space_group": "I4_1/a", "property": "band gap", "method": {"name": "HSE06, without phonons or spin–orbit coupling, but for the values that name the coupling", "program": "dft", "known_error": "In our tests on 35 oxides of early transition metals to which it gave over 4 eV, HSE06's gap was always wider than the measured one, mostly an edge of absorption, by 1.0 eV on average."}, "notes": ["HSE06's band edges were sought on its k-mesh, at points where the ground state's bands lie at or near their edges, and where its own levels pointed to a narrower gap. So a place that symmetry doesn't fix is usually taken from those bands, and is only rough.", "The change that spin–orbit coupling makes to the gap is from HSE06 made self-consistent with it.", "Coordinates of k are in the reciprocal axes of the conventional cell."], "values": {"band_gap_eV": 6.05, "gap_type": "indirect, but nearly direct", "valence_top_at": "near k = (0, 0, 0.5)", "conduction_bottom_at": "zone-boundary point k = (0, 0, 1)", "least_direct_gap_eV": 6.07, "least_direct_gap_at": "zone-boundary point k = (0, 0, 1)", "band_gap_with_spin_orbit_eV": 6.01, "gap_type_with_spin_orbit": "indirect", "least_direct_gap_with_spin_orbit_eV": 6.07}, "structure": {"origin_choice": 2, "cell": {"a": 5.52, "c": 12.058}, "sites": [["Ac", "4a", 0, 0.25, 0.125], ["Nb", "4b", 0, 0.25, 0.625], ["O", "16f", 0.1499, 0.0082, 0.7082]], "relaxed_in": "r²SCAN", "starting_structure": "a calculated one, made by putting other elements into a structure from the Materials Project or the Crystallography Open Database and relaxing it with the learned potential PET-OMat"}, "ground_state": {"method": "r²SCAN", "program": "dft", "energy_above_hull_meV_per_atom": 0, "band_gap_eV": 4.96, "band_gap_with_spin_orbit_eV": 4.94, "magnetic_order": "none"}, "notes_on_the_results": {"notes": ["At their nearest, the two edges' k-points lie 0.26 Å⁻¹ apart."]}, "run_times": {"this_property": ["HSE06 single point with band energies, 2 runs (12 atoms): 69 s (3×3×3 k-mesh, bands at 4 k-points) and 1.9 min (32 k-points, bands at 7 k-points) on 16 vCPUs (AMD EPYC).", "HSE06+SOC single point with band energies (12 atoms, 3×3×3 k-mesh, bands at 4 k-points): 12 min on 32 vCPUs (Intel Xeon).", "Together these used 7.0 vCPU-hours."]}}